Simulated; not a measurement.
{"formula": "Ge3(PO4)F3", "space_group": "P1", "property": "surface energy and band edges", "of": {"face": "(0 1 0)", "terminations": ["GeF, with O at 0.60 Å beneath it as cut", "F, with Ge at 0.24 Å beneath it as cut"]}, "method": {"name": "r²SCAN on a slab", "program": "dft"}, "notes": ["The cut breaks 3.2 Ge–F (2.06 Å) bonds per nm², for the two new faces together.", "The slab's two sides differ, so its energy and stress are their means, and any pair of numbers is in the order of the terminations.", "The slab is bare and stoichiometric. A learned potential (PET-OMat) chose its cut.", "The remaining notes are on the crystal's structure and ground state.", "The gap in r²SCAN is typically 20 to 30% too narrow, by our tests."], "caution": "Some of these results are doubtful; see the notes after them.", "values": {"mean_surface_energy_J_per_m2": null, "ionisation_energy_eV": null, "electron_affinity_eV": null}, "structure": {"cell": {"a": 4.625, "b": 6.728, "c": 6.973, "alpha": 113.21, "beta": 104.53, "gamma": 102.87}, "sites": [["Ge", "1a", 0, 0, 0], ["Ge", "1a", 0.0281, 0.4015, 0.6592], ["Ge", "1a", 0.7539, 0.6857, 0.3051], ["P", "1a", 0.4536, -0.0039, 0.6116], ["O", "1a", 0.0987, 0.9638, 0.5747], ["O", "1a", 0.4508, 0.788, 0.4095], ["O", "1a", 0.6089, 0.9953, 0.8337], ["O", "1a", 0.6142, 0.2257, 0.62], ["F", "1a", 0.2047, 0.4433, 0.9397], ["F", "1a", 0.76, 0.8808, 0.1537], ["F", "1a", 0.8916, 0.6817, 0.7885]], "relaxed_in": "r²SCAN", "starting_structure": "a calculated one from the Alexandria database", "slab": {"atoms": 33, "thickness_A": 17.3, "surface_cell": {"a": 4.62, "b": 6.97, "gamma": 75.5}}}, "ground_state": {"method": "r²SCAN", "program": "dft", "energy_above_hull_meV_per_atom": 16, "magnetic_order": "none"}, "notes_on_the_results": {"notes": ["As cut, the slab has an electric field inside, from a polar cut or from charge that passes between its sides, and it wasn't relaxed. Another termination of this face needn't have one. Such a field tilts a slab's levels, and makes its energy depend on its thickness. So its figures are unreliable, and none is given as a value."], "on_the_method": {"known_error": "None applies, since it gives no value."}}, "run_times": {"this_property": ["The learned potential PET-OMat, first guess at the structure, which DFT may not use (11 atoms): 14 s on 4 vCPUs (AMD EPYC).", "The learned potential PET-OMat, screening and relaxations of candidate slabs, 5 runs (at most 128 atoms): from 2.8 min (1 face) to 10 min (13 faces) on 16 vCPUs (AMD EPYC), summing to 22 min.", "r²SCAN single point, 20 runs: from 8 s (22 atoms, 45 k-points) to 5.1 min (66 atoms, 60 k-points, cell with vacuum) on 16 vCPUs, summing to 20 min.", "r²SCAN single point, 5 runs (11 atoms): from 12 s (75 k-points) to 27 s (72 k-points) on 4 vCPUs, summing to 87 s.", "r²SCAN relaxation in a fixed cell, 2 runs (9 k-points, cell with vacuum, 9 steps): 38 s (44 atoms) and 73 s (66 atoms) on 16 vCPUs (AMD EPYC).", "r²SCAN single point with band energies (66 atoms, 9 k-points, bands at 20 k-points, cell with vacuum): 66 s on 16 vCPUs (AMD EPYC).", "r²SCAN single point with band energies, 2 runs (11 atoms, bands at 1 k-point): 10 s (36 k-points) and 10 s (45 k-points) on 4 vCPUs (AMD EPYC).", "HSE06 single point with band energies (11 atoms, 36 k-points, bands at 7 k-points): 13 s on 16 vCPUs (AMD EPYC).", "HSE06 single point (44 atoms, 4 k-points, cell with vacuum): 53 s on 16 vCPUs (Intel Xeon).", "Together these used 12 vCPU-hours.", "These runs were for 7 cuts of its faces together."]}}